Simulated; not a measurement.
{"formula": "Na4FeO4", "space_group": "P-1", "property": "surface energy and band edges", "of": {"face": "(1 -1 2)", "termination": "Na2FeO2, with Na4O4 at 0.35 Å beneath it as cut"}, "method": {"name": "r²SCAN+U (U = 2.5 eV on Fe) on a slab", "program": "dft"}, "notes": ["The cut breaks 16.7 Na–O (2.28 to 2.97 Å) and 1.9 Fe–O (1.80 Å) bonds per nm², for the two new faces together.", "In the slab, the orbitals that have a U started from the crystal's own filling. The free atoms were slightly shaken. The outer ions' other fillings weren't searched, and one may lie lower.", "The slab is bare and stoichiometric. A learned potential (PET-OMat) chose its cut and starting positions, from which r²SCAN+U relaxed it, with its middle held.", "The remaining notes are on the crystal's structure and ground state.", "In our tests on oxides, the gap in r²SCAN with a U missed measured ones by 0.5 eV on average, and was about as often too wide as too narrow.", "r²SCAN+U can choose the wrong magnetic order, or give one to a crystal that really has none."], "caution": "Some of these results are doubtful; see the notes after them.", "values": {"surface_energy_J_per_m2": null, "ionisation_energy_eV": null, "electron_affinity_eV": null}, "structure": {"cell": {"a": 5.728, "b": 5.734, "c": 8.14, "alpha": 72.28, "beta": 88.15, "gamma": 69.52}, "sites": [["Na", "2i", 0.2093, 0.0967, 0.3652], ["Na", "2i", 0.2295, 0.7504, 0.1655], ["Na", "2i", 0.2614, 0.2977, 0.9814], ["Na", "2i", 0.2774, 0.4519, 0.567], ["Fe", "2i", 0.2796, 0.9085, 0.748], ["O", "2i", 0.0297, 0.1888, 0.615], ["O", "2i", 0.0984, 0.7443, 0.8918], ["O", "2i", 0.4744, 0.0671, 0.7991], ["O", "2i", 0.4946, 0.3364, 0.3278]], "relaxed_in": "r²SCAN+U (U = 2.5 eV on Fe)", "starting_structure": "a measured one from the Crystallography Open Database", "slab": {"atoms": 180, "thickness_A": 11.0, "surface_cell": {"a": 11.59, "b": 18.83, "gamma": 81.7}}}, "ground_state": {"method": "r²SCAN+U", "program": "dft", "energy_above_hull_meV_per_atom": 0, "magnetic_order": "antiferromagnetic"}, "notes_on_the_results": {"notes": ["The slab, or the cell that it's set against, may not have kept the crystal's state of spins and orbitals, since the slab has under a quarter of that cell's gap. So its figures are unreliable, and none is given as a value."], "on_the_method": {"known_error": "None applies, since it gives no value."}}, "run_times": {"this_property": ["The learned potential PET-OMat, first guess at the structure, which DFT may not use (36 atoms): 12 s on 4 vCPUs (AMD EPYC).", "The learned potential PET-OMat, screening and relaxations of candidate slabs, 5 runs: from 5 s (at most 96 atoms) to 11 min (at most 200 atoms, 13 faces) on 16 vCPUs (AMD EPYC), summing to 22 min.", "r²SCAN+U relaxation in a fixed cell, 13 runs (spin-polarised): from 29 s (36 atoms, 32 k-points, 5 steps) to 17 min (216 atoms, 4 k-points, cell with vacuum, 6 steps) on 16 vCPUs, summing to 71 min.", "r²SCAN+U relaxation in a fixed cell (288 atoms, 4 k-points, spin-polarised, cell with vacuum, 8 steps): 28 min on 32 vCPUs (Intel Xeon).", "r²SCAN+U single point, 18 runs (spin-polarised): from 7 s (36 atoms, 32 k-points) to 22 min (180 atoms, 6 k-points, cell with vacuum) on 16 vCPUs, summing to 76 min.", "r²SCAN+U single point (288 atoms, 6 k-points, spin-polarised, cell with vacuum): 16 min on 32 vCPUs (Intel Xeon).", "r²SCAN+U single point with band energies, 4 runs (spin-polarised): from 10 s (36 atoms, 16 k-points, bands at 1 k-point) to 45 min (216 atoms, 9 k-points, bands at 14 k-points, cell with vacuum) on 16 vCPUs, summing to 55 min.", "r²SCAN+U single point with band energies (288 atoms, 6 k-points, bands at 10 k-points, spin-polarised, cell with vacuum): 39 min on 32 vCPUs (Intel Xeon).", "HSE06 single point with band energies (36 atoms, 16 k-points, bands at 1 k-point, spin-polarised): 54 s on 16 vCPUs (Intel Xeon).", "HSE06 single point, out of memory, 2 runs (spin-polarised, cell with vacuum): 26 s (180 atoms, 2 k-points) and 2.0 min (144 atoms, 4 k-points) on 16 vCPUs.", "HSE06 single point, 2 runs (72 atoms, 6 k-points, spin-polarised, cell with vacuum): 85 to 88 min each on 32 vCPUs (Intel Xeon).", "Together these used 198 vCPU-hours.", "These runs were for 5 cuts of its faces together."]}}